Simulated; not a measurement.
{"formula": "Cu3PSe4", "space_group": "Pmn2_1", "property": "point defect", "of": {"defect": "Zn on Cu's site", "site": ["Cu", "2a", 0, 0.1539, 0]}, "method": {"name": "DD-RSH-CAM supercell at one k-point, with the atoms held where r²SCAN left them after a search in PBEsol, and corrected for its size", "program": "VASP 6.6.1, with our DFT code for the band gap and the permittivities, and pydefect 0.10.1 for the correction", "known_error": "Seventeen donors' levels were 0.19 eV from measured ones on average, but the six deeper than 0.1 eV were 0.4 off and the worst 1.7."}, "notes": ["Those differ slightly, which adds to the error of any difference between the runs, and can by itself fail a check.", "Only the nearest neighbours are listed, so longer bonds may be left out.", "The remaining notes are on the crystal's structure and ground state.", "r²SCAN puts Cu's and Ag's filled d levels too high, so such a compound's gap is typically 0.6 to 1.1 eV too narrow, and can close."], "caution": "Some of these results are doubtful; see the notes after them.", "values": {"host_band_gap_eV": 1.26, "stable_charges": [1, -1], "further_charges_may_be_stable": true, "transition_levels": [{"charges": "+1/-1", "above_valence_band_eV": 1.24, "below_conduction_band_eV": 0.03}]}, "structure": {"cell": {"a": 7.675, "b": 6.668, "c": 6.377}, "sites": [["Cu", "2a", 0, 0.1539, 0], ["Cu", "4b", 0.2465, 0.3242, 0.4897], ["P", "2a", 0, 0.8275, 0.4989], ["Se", "2a", 0, 0.1453, 0.623], ["Se", "2a", 0, 0.8214, 0.1423], ["Se", "4b", 0.2427, 0.6639, 0.6168]], "relaxed_in": "r²SCAN", "starting_structure": "a measured one from the Crystallography Open Database"}, "ground_state": {"method": "r²SCAN", "program": "our DFT code", "energy_above_hull_meV_per_atom": 0, "magnetic_order": "none"}, "notes_on_the_results": {"notes": ["Charges from +1 to −1 were calculated, in a supercell of 64 atoms whose images lie 12.0 Å apart. There, at one mean-value k-point, away from Γ, VASP relaxed nine defect structures with PBEsol, and then, with r²SCAN, the best at each charge that the defect held. A relaxation stops, often at its first step in the second functional, once it is predicted to gain under 4 meV more in the first or 8 meV in the second, and that gain is counted. One that runs out of steps may have up to 50 meV left. The size correction (after Kumagai and Oba) uses a static permittivity of 12.3 to 13.1 by axis, from our DFT code's perturbation theory with r²SCAN. That functional gives this crystal a direct gap of only 0.34 eV, so the permittivity is a rough one, from a coarse k-mesh that avoids the points of high symmetry. Of two sites it is on the one that is lowest at a charge of +1, by 0.01 eV in PBEsol. Its other charges were started only there, and on another site its levels may differ.", "VASP then ran DD-RSH-CAM on three of the defect's structures and on the perfect cell, with the atoms held. Those are the states that were stable in r²SCAN or might become so, and the hybrid hasn't tested any other charge. The valence-band top is the perfect cell's highest level, moved by r²SCAN's step from its k-point to the true top, and the gap of 1.3 eV is DD-RSH-CAM's by our DFT code. DD-RSH-CAM's share of exact exchange falls from 100% at short range to 8% at long range, which is the inverse of the crystal's electronic permittivity, and is half way between at 0.4 Å. In our tests DD-RSH-CAM gives Cu₂O its measured gap, but makes those of CuCl, CuBr and CuI 0.5 to 0.8 eV too wide.", "As the Fermi level rises through the gap, the defect's charge goes from +1 to −1. (+1/−1) lies 1.24 eV above the valence-band top and 0.03 eV below the conduction-band bottom. It takes more than one electron at once, but there the charge 0 lies 0.01 eV higher, so near that a negative U isn't shown.", "Counting from the valence-band top, the study from r²SCAN's energies, in HSE06's gap of 1.1 eV, has (+1/−1) at 0.86 eV. That puts (+1/−1) 0.20 eV below HSE06's conduction-band bottom. Not all of that study's levels are settled.", "At a charge of +1, it has 4 Se at 2.45 to 2.52 Å, where Cu had 4 Se at 2.40 to 2.44 Å. At a charge of −1, it has 4 Se at 2.38 to 2.46 Å, where Cu had 4 Se at 2.40 to 2.44 Å.", "Not every starting structure settled in the search for a distortion that traps an electron at a charge of +1, so a lower state at a charge of 0 may have been missed.", "The level (+1/−1) lies so near the conduction-band bottom that the charge −1 may not be stable."]}, "run_times": {"this_property": ["Our DFT code, r²SCAN DFPT permittivity and Born charges with their ground state (16 atoms, 120 k-points, further k-points of its own for the field's response): 3.1 min on 16 vCPUs (AMD EPYC).", "Our DFT code, RPA@r²SCAN dielectric matrix at one q-point with its ground state (16 atoms, 2 k-points, 1,361 empty bands, 150 eV screening cutoff): 35 s on 16 vCPUs (AMD EPYC).", "Our DFT code, DD-RSH-CAM single point (16 atoms, 54 k-points): 4.3 min on 16 vCPUs (AMD EPYC).", "Our DFT code, DD-RSH-CAM's screened stand-in single point with band energies (16 atoms, 54 k-points, bands at 3 k-points): 5.0 min on 16 vCPUs (AMD EPYC).", "Our DFT code, r²SCAN single point (16 atoms, 36 k-points): 10 s on 4 vCPUs (AMD EPYC).", "Our DFT code, HSE06 single point with band energies (16 atoms, 54 k-points, bands at 3 k-points): 4.8 min on 16 vCPUs (AMD EPYC).", "Our DFT code, r²SCAN single point with band energies (16 atoms, 64 k-points, bands at 4 k-points): 28 s on 4 vCPUs (AMD EPYC).", "Our DFT code, r²SCAN DFPT permittivity and Born charges with their ground state (16 atoms, 36 k-points): 5.7 min on 16 vCPUs (AMD EPYC).", "Our DFT code, r²SCAN DFPT Γ-point phonons with their ground state (16 atoms, 36 k-points): 51 min on 16 vCPUs (AMD EPYC).", "pydefect, finite-size charge corrections, 10 runs: 2 to 3 s each on 4 vCPUs (AMD EPYC), summing to 22 s.", "Its runs, timed or not, include those on the perfect crystal, and the semilocal search for the defect's structures."]}}